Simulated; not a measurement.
{"material": "amorphous Ta₀.₉Si₀.₁O₂.₄₅ on monolayer MoTe₂", "family": "amorphous insulators on monolayer channels", "design": {"channel": "MoTe2", "host": "Ta", "guest": "Si", "share": 0.1, "nitrogen": 0}, "what": "one cell of amorphous Ta₀.₉Si₀.₁O₂.₄₅", "formula": "Ta26O71Si3", "method": "Quenched from the melt with the learned potential PET-MAD, which also gave the vibrations, and relaxed with its cell in r²SCAN (our DFT code). The gap with vibrations is from one snapshot, so its difference from the gap at rest is noisy. A gap is at Γ. It passes over one filled level for every 20 anions, and up to as many empty ones that are spread over fewer than ten atoms. The optical permittivity is from r²SCAN in VASP.", "check_against_measurements": {"summary": "This method failed its check, against 20 barriers for holes by photoemission on MoS₂ and WS₂ of one or more layers. A change of insulator was 1.31 eV off (root mean square), where 0.5 was allowed and predicting no change gives 1.28. The values were 1.0 eV off, and the worst, one each of TiO₂ and ZnO, 2.5 eV. Three changes of channel on silica were 0.95 eV off, against 0.57. Six conduction edges by internal photoemission were from 0.4 eV too low to 1.4 eV too high. These figures are from before hydrogen was tethered to the anions in the melt. The channel's gap, which the barrier for electrons subtracts, is unchecked, as are the density, the permittivity and the bonds.", "properties": {}}, "caveats": ["By our own rule, a cell is partly crystallised if its cations' strongest Bragg peak is over half a perfect crystal's. Glassy ones have 0.15 to 0.4 of it, and some lie between.", "The hybrid's gaps of these glasses can miss those of real films by about 2 eV either way. Silica's is 9.9 eV against a measured 8.9 (Afanas'ev and Stesmans, 2000)."], "quench_ps": 14.7, "partly_crystallised": false, "density_g_cm3": 5.889, "optical_permittivity_zz": 3.378, "gap_ev": {"r2scan": 3.999, "hse06": 5.053, "dielectric_dependent_pbe0": 6.253, "dielectric_dependent_pbe0_with_vibrations": 6.063}, "cations": {"Si": {"anions_around": 4.0, "median_bond_angstrom": 1.624}, "Ta": {"anions_around": 5.231, "median_bond_angstrom": 1.93}}, "largest_force_left_ev_angstrom": 0.051, "structure_from_learned_potential": {"lattice_angstrom": [[11.838, 0.0, 0.0], [0.0, 11.838, 0.0], [0.0, 0.0, 11.838]], "sites_fractional": [["O", 0.4168, 0.0432, 0.1018], ["Ta", 0.3964, 0.4861, 0.0898], ["Ta", 0.428, 0.1826, 0.0093], ["O", 0.5471, 0.6306, 0.6535], ["Ta", 0.4436, 0.9062, 0.8107], ["O", 0.2578, 0.1634, 0.998], ["O", 0.3413, 0.6525, 0.4432], ["Ta", 0.4672, 0.7278, 0.3858], ["O", 0.0557, 0.1517, 0.9884], ["O", 0.4178, 0.0068, 0.6953], ["Ta", 0.8163, 0.4273, 0.9633], ["O", 0.7768, 0.6945, 0.639], ["O", 0.501, 0.8212, 0.501], ["O", 0.7347, 0.8282, 0.4655], ["O", 0.3018, 0.5394, 0.9698], ["Ta", 0.4979, 0.935, 0.1805], ["O", 0.1412, 0.3833, 0.1069], ["O", 0.9824, 0.439, 0.2874], ["Ta", 0.943, 0.6688, 0.5822], ["O", 0.3339, 0.2172, 0.6495], ["O", 0.5961, 0.8572, 0.7039], ["Ta", 0.8575, 0.9434, 0.4948], ["O", 0.3108, 0.9496, 0.8984], ["O", 0.7656, 0.0336, 0.9174], ["O", 0.4106, 0.7476, 0.8231], ["O", 0.2053, 0.3374, 0.8429], ["O", 0.5988, 0.2586, 0.3275], ["O", 0.9878, 0.3723, 0.9227], ["O", 0.1793, 0.1137, 0.7766], ["Ta", 0.2362, 0.5489, 0.5286], ["O", 0.3006, 0.514, 0.2051], ["O", 0.0932, 0.6278, 0.5426], ["O", 0.8982, 0.0177, 0.0977], ["O", 0.7836, 0.3464, 0.2334], ["O", 0.631, 0.0891, 0.7296], ["O", 0.4561, 0.1656, 0.8615], ["Ta", 0.1988, 0.2781, 0.6928], ["O", 0.9008, 0.9585, 0.3459], ["Ta", 0.7957, 0.4055, 0.6559], ["O", 0.3884, 0.3349, 0.0339], ["O", 0.3948, 0.4696, 0.5519], ["O", 0.0515, 0.2321, 0.6456], ["O", 0.7944, 0.5778, 0.9016], ["Ta", 0.623, 0.1183, 0.3972], ["Ta", 0.7491, 0.6914, 0.3426], ["O", 0.9902, 0.7241, 0.7447], ["O", 0.5081, 0.5971, 0.0558], ["Ta", 0.5055, 0.4704, 0.6567], ["Ta", 0.495, 0.1605, 0.6815], ["O", 0.9518, 0.8246, 0.5497], ["Ta", 0.1311, 0.4948, 0.2401], ["O", 0.5319, 0.0156, 0.3227], ["O", 0.5702, 0.2085, 0.0877], ["Ta", 0.6312, 0.3241, 0.1805], ["O", 0.0953, 0.6303, 0.2006], ["O", 0.762, 0.8095, 0.8555], ["Ta", 0.1161, 0.3077, 0.9741], ["O", 0.8244, 0.259, 0.5979], ["O", 0.6825, 0.4112, 0.0396], ["O", 0.9757, 0.0521, 0.5392], ["O", 0.7826, 0.5605, 0.2599], ["O", 0.9286, 0.1399, 0.8121], ["Ta", 0.6364, 0.7442, 0.5915], ["Ta", 0.3185, 0.62, 0.8301], ["O", 0.8265, 0.2526, 0.0104], ["O", 0.654, 0.9432, 0.1495], ["Si", 0.7891, 0.7089, 0.9441], ["O", 0.9113, 0.5062, 0.6346], ["Ta", 0.0394, 0.7711, 0.8808], ["Ta", 0.8871, 0.1208, 0.9686], ["O", 0.8699, 0.6468, 0.4394], ["Si", 0.5756, 0.7045, 0.1037], ["Ta", 0.1846, 0.0464, 0.9092], ["Ta", 0.803, 0.9673, 0.2132], ["O", 0.896, 0.4796, 0.0916], ["O", 0.6647, 0.4578, 0.5936], ["O", 0.8264, 0.987, 0.6829], ["O", 0.193, 0.4097, 0.6102], ["Ta", 0.7078, 0.9549, 0.7911], ["O", 0.4941, 0.8109, 0.0757], ["O", 0.9228, 0.7331, 0.9824], ["Ta", 0.9197, 0.1424, 0.6533], ["O", 0.1866, 0.4857, 0.393], ["O", 0.7995, 0.8025, 0.244], ["O", 0.7782, 0.3756, 0.8064], ["O", 0.067, 0.9287, 0.9016], ["Si", 0.8643, 0.4559, 0.2235], ["O", 0.7415, 0.0967, 0.2755], ["O", 0.4286, 0.5047, 0.7924], ["O", 0.5181, 0.4275, 0.1963], ["O", 0.256, 0.6116, 0.6884], ["O", 0.588, 0.7024, 0.2438], ["O", 0.5347, 0.3159, 0.6996], ["O", 0.5626, 0.9502, 0.8946], ["O", 0.1776, 0.7035, 0.8929], ["O", 0.6992, 0.7135, 0.0469], ["O", 0.7407, 0.0607, 0.4917], ["O", 0.412, 0.836, 0.2825], ["O", 0.6145, 0.6515, 0.4394], ["O", 0.5292, 0.1498, 0.5269]]}, "structure_after_r2scan": {"lattice_angstrom": [[11.701, 0.171, 0.216], [0.171, 11.955, 0.212], [0.216, 0.212, 11.953]], "sites_fractional": [["O", 0.4114, 0.0475, 0.1042], ["Ta", 0.3951, 0.4871, 0.0856], ["Ta", 0.4263, 0.1864, 0.0087], ["O", 0.5463, 0.6335, 0.6493], ["Ta", 0.4438, 0.9073, 0.8133], ["O", 0.2531, 0.1661, 0.9984], ["O", 0.3438, 0.6501, 0.4409], ["Ta", 0.4696, 0.7305, 0.3877], ["O", 0.0513, 0.15, 0.9908], ["O", 0.4174, 0.0149, 0.7041], ["Ta", 0.8196, 0.4265, 0.9638], ["O", 0.7773, 0.696, 0.6403], ["O", 0.4981, 0.8207, 0.5022], ["O", 0.7366, 0.8308, 0.4661], ["O", 0.3032, 0.5433, 0.9664], ["Ta", 0.493, 0.9378, 0.1832], ["O", 0.1385, 0.3775, 0.1107], ["O", 0.9783, 0.4214, 0.2888], ["Ta", 0.9444, 0.674, 0.5868], ["O", 0.3381, 0.2271, 0.6532], ["O", 0.5993, 0.861, 0.7032], ["Ta", 0.8585, 0.9476, 0.4882], ["O", 0.3118, 0.9501, 0.9082], ["O", 0.767, 0.0298, 0.912], ["O", 0.4067, 0.7509, 0.8138], ["O", 0.202, 0.3381, 0.8437], ["O", 0.5877, 0.2545, 0.3253], ["O", 0.987, 0.3666, 0.9301], ["O", 0.1852, 0.1167, 0.7831], ["Ta", 0.2375, 0.547, 0.5273], ["O", 0.2939, 0.5085, 0.1999], ["O", 0.0988, 0.6342, 0.5443], ["O", 0.8957, 0.0126, 0.091], ["O", 0.7755, 0.345, 0.2353], ["O", 0.6344, 0.0886, 0.7281], ["O", 0.459, 0.1719, 0.862], ["Ta", 0.198, 0.2798, 0.6966], ["O", 0.9014, 0.9579, 0.3388], ["Ta", 0.8046, 0.4075, 0.6569], ["O", 0.3844, 0.3373, 0.0309], ["O", 0.3989, 0.4701, 0.5556], ["O", 0.0632, 0.2212, 0.6366], ["O", 0.7997, 0.5785, 0.9042], ["Ta", 0.6134, 0.1146, 0.3939], ["Ta", 0.7589, 0.6892, 0.3479], ["O", 0.9885, 0.7299, 0.7422], ["O", 0.5034, 0.6033, 0.0654], ["Ta", 0.5105, 0.4728, 0.6561], ["Ta", 0.4994, 0.1645, 0.6834], ["O", 0.9533, 0.8267, 0.5445], ["Ta", 0.1262, 0.4855, 0.2457], ["O", 0.5239, 0.0159, 0.3228], ["O", 0.5682, 0.2065, 0.0845], ["Ta", 0.6284, 0.3166, 0.1759], ["O", 0.0801, 0.6182, 0.2059], ["O", 0.7647, 0.8068, 0.855], ["Ta", 0.1202, 0.3028, 0.9815], ["O", 0.8323, 0.2602, 0.602], ["O", 0.6804, 0.4097, 0.0385], ["O", 0.9727, 0.0558, 0.5254], ["O", 0.7877, 0.5576, 0.2702], ["O", 0.9332, 0.1377, 0.8073], ["Ta", 0.6355, 0.7503, 0.5919], ["Ta", 0.3189, 0.6228, 0.824], ["O", 0.8185, 0.247, 0.0051], ["O", 0.6518, 0.9431, 0.1511], ["Si", 0.7912, 0.7065, 0.9464], ["O", 0.919, 0.5084, 0.6345], ["Ta", 0.0366, 0.777, 0.8749], ["Ta", 0.885, 0.1182, 0.9618], ["O", 0.88, 0.6502, 0.4417], ["Si", 0.5726, 0.7066, 0.1096], ["Ta", 0.1816, 0.0467, 0.915], ["Ta", 0.8011, 0.9645, 0.2102], ["O", 0.891, 0.4741, 0.0938], ["O", 0.6743, 0.4645, 0.5947], ["O", 0.8328, 0.9877, 0.6818], ["O", 0.1882, 0.413, 0.6136], ["Ta", 0.7114, 0.9532, 0.7912], ["O", 0.4926, 0.8166, 0.0812], ["O", 0.9242, 0.7314, 0.9821], ["Ta", 0.9276, 0.1395, 0.6481], ["O", 0.1848, 0.4864, 0.3961], ["O", 0.8028, 0.8018, 0.2445], ["O", 0.7822, 0.3835, 0.8075], ["O", 0.0652, 0.9323, 0.897], ["Si", 0.8608, 0.4488, 0.2259], ["O", 0.7354, 0.0937, 0.2699], ["O", 0.4353, 0.5052, 0.7932], ["O", 0.5123, 0.4192, 0.1909], ["O", 0.2594, 0.6082, 0.6862], ["O", 0.5859, 0.7028, 0.2473], ["O", 0.5439, 0.3162, 0.6934], ["O", 0.5635, 0.946, 0.8936], ["O", 0.1749, 0.7051, 0.886], ["O", 0.6986, 0.7114, 0.0497], ["O", 0.7345, 0.0582, 0.4866], ["O", 0.4075, 0.84, 0.2882], ["O", 0.6215, 0.6564, 0.4422], ["O", 0.5252, 0.1485, 0.5286]]}, "run_times": ["r²SCAN and HSE06 on the channel in our DFT code, 2 runs (3 to 12 atoms): 17 to 235 s each on 16 vCPUs (AMD EPYC, Intel Xeon).", "melt, quench and vibrations of the glass with PET-MAD, 6 runs (100 atoms): 1,555 to 1,980 s each on 4 vCPUs (AMD EPYC).", "r²SCAN relaxation of the glass in our DFT code, 6 runs (100 atoms): 198 to 371 s each on 16 vCPUs (AMD EPYC, Intel Xeon).", "levels of the glass in our DFT code, once with HSE06 and twice with dielectric-dependent PBE0, 6 runs (100 atoms): 230 to 503 s each on 16 vCPUs (AMD EPYC, Intel Xeon).", "melt and quench of the film with PET-MAD, 16 runs (150 atoms): 1,159 to 2,894 s each on 4 vCPUs (AMD EPYC, Intel Xeon).", "relaxation of the sheet on the film with PET-MAD and D3, 16 runs (186 atoms): 396 to 979 s each on 4 vCPUs (AMD EPYC, Intel Xeon).", "r²SCAN+rVV10 relaxation of the stack in our DFT code, 16 runs (186 atoms): 117 to 529 s each on 16 vCPUs (AMD EPYC, Intel Xeon)."]}